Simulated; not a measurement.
{"formula": "NbRuGe", "space_group": "Ima2", "property": "Mössbauer parameters", "of": {"nucleus": "99Ru"}, "method": {"name": "r²SCAN", "program": "dft", "known_error": "In our tests its isomer shifts missed 11 measured ones by 0.06 mm/s on average, of a range of 1.9."}, "notes": ["The parameters are for atoms at rest. Velocities are for the γ ray of 89.4 keV. The coupling is eQVzz, for the excited level's tabulated quadrupole moment Q of +231 mb (Stone, IAEA, INDC(NDS)-0833, 2021). A site's number counts its element's sites in the structure's order.", "The isomer shift is against Ru metal, from the density at the nucleus by a straight line that is fitted to the measured shifts of 11 sites. Four of those are complex ions, which we calculated in salts of our own choice. We haven't compared this nucleus's calculated couplings with measured ones."], "values": {"sites": {"Ru1": {"isomer_shift_mm_per_s": -0.37, "quadrupole_coupling_mm_per_s": -0.13, "Vzz_1e21_V_per_m2": -1.69, "asymmetry": 0.62, "Vzz_axis": "at 62° to its shortest bond (to Ge)"}, "Ru2": {"isomer_shift_mm_per_s": -0.33, "quadrupole_coupling_mm_per_s": 0.21, "Vzz_1e21_V_per_m2": 2.65, "asymmetry": 0.31, "Vzz_axis": "at 70° to its shortest bond (to Ge)"}}, "mean_isomer_shift_mm_per_s": -0.34}, "structure": {"cell": {"a": 7.42, "b": 11.278, "c": 6.597}, "sites": [["Nb", "4b", 0.25, 0.0011, 0], ["Nb", "4b", 0.25, 0.23, 0.3498], ["Nb", "4b", 0.25, 0.6922, 0.8832], ["Ru", "4a", 0, 0, 0.3372], ["Ru", "8c", 0.0449, 0.6228, 0.2078], ["Ge", "4b", 0.25, 0.0421, 0.5876], ["Ge", "8c", 0.0051, 0.6669, 0.5822]], "relaxed_in": "r²SCAN", "starting_structure": "a calculated one from the Alexandria database"}, "ground_state": {"method": "r²SCAN", "program": "dft", "energy_above_hull_meV_per_atom": 0, "magnetic_order": "none"}, "notes_on_the_results": {"notes": ["By Löwdin's projections, Ru1's d orbitals hold 7.40 electrons, and dxy + dx²−y² − (dxz + dyz)/2 − dz² is −0.09, with z along the axis of Vzz; Ru2's d orbitals hold 7.37 electrons, and dxy + dx²−y² − (dxz + dyz)/2 − dz² is +0.03, with z along the axis of Vzz. These counts move charge from anions to cations, so they compare only between sites with like neighbours, and to about 0.03 electron. A positive imbalance makes Vzz more positive, but uneven p orbitals, which aren't counted, often outweigh it."]}, "run_times": {"this_property": ["r²SCAN single point with electric field gradients, 2 runs (18 atoms): 25 s (384 k-points) and 72 s (720 k-points) on 16 vCPUs.", "r²SCAN single point (18 atoms, 384 k-points): 31 s on 16 vCPUs (AMD EPYC).", "Together these used 34 vCPU-minutes."]}}